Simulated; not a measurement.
{"title": "Selective deposition: CoCp(CO)₂ [dicarbonyl(cyclopentadienyl)cobalt] on a layer of the inhibitor Hacac [acetylacetone (enol)] on bare Cu(111)", "layer": {"each_molecule_binds_by": "Hacac → C₅H₇O₂* + ½ H₂", "molecules_in_the_full_cell": 4, "molecules_per_nm2": 2.7, "note": "The layer is taken as given here, whether or not it would form and last at a process's temperature."}, "notation": "A star marks what is bound to the surface, and an inhibitor's group is written as its formula in square brackets.", "series": [{"series": "Selective deposition: CoCp(CO)₂ [dicarbonyl(cyclopentadienyl)cobalt] on a layer of Hacac [acetylacetone (enol)] on each surface", "what_changes": "the surface"}, {"series": "Selective deposition: each precursor on a layer of Hacac [acetylacetone (enol)] on bare Cu(111)", "what_changes": "the precursor"}, {"series": "Selective deposition: CoCp(CO)₂ [dicarbonyl(cyclopentadienyl)cobalt] on a layer of each inhibitor on bare Cu(111)", "what_changes": "the inhibitor"}], "method": {"slab": "The slab was cut from the bulk crystal, with 4 atomic layers. The lowest 2 are held at the bulk's places. Its pattern was then repeated in a wider cell. Learned potentials proposed the layer's packing. For this record DFT relaxed all but the 54 held atoms of the slab's 164 (Cu₁₀₈C₂₀H₂₈O₈), in a periodic cell of 13.08 by 13.08 Å at 120° (1.48 nm²) that is 27.5 Å high. Those atoms and that height are the full layer's.", "dft": "Plane-wave PAW DFT, with a cutoff of 540 eV (around which the plane waves fade out), a 2×2 mesh of k-points shifted from Γ by 0.5 and 0.5 of a step, Gaussian smearing of 0.2 eV and a dipole correction. Each gas is one molecule in a box, at the same cutoff. Structures were converged on r²SCAN+rVV10's own forces, to 0.05 eV/Å, or at worst 0.1, unless a doubt says otherwise, by our optimiser, in which a learned potential only chooses the next point. Each energy is then a single point with a search for lower electronic states, magnetic ones included. The values in optB88-vdW and rev-vdW-DF2 are such single points on r²SCAN+rVV10's structures, and not those methods' own minima or saddles.", "search": "The structures were proposed by the potential PET-MAD (PET-MAD-S 1.6, learned from r²SCAN without spin), with D3(BJ) added. For binding, the whole precursor was dropped on the layer from up to 32 starts, and the lowest were briefly annealed with the layer. A reaction's own start counts as bound too, unless the potential's way in to it has a hump that would hinder it. A lower start behind such a hump is noted, or listed as a reaction if it binds by over 1.8 eV. Each search's energies count from the lowest, in DFT, of a few forms of the layer alone, among them any lower one that it had itself made. These reactions were searched, unless a note says otherwise: the sort that is fastest on the clean face and up to two others, at the roomiest places that the layer leaves, and the likeliest of a few sorts of attack on the inhibitor. For each, the precursor was lowered into the layer from up to 32 starts, held with its bonds half made, and annealed. The lowest structures were climbed to saddles, or scanned along those bonds. Where the top was low, the precursor was also drawn back out by stages, to look for a higher point on its way in. DFT then converged the best path's top and its products, but didn't follow the path between them. A saddle has a negative curvature in DFT along the reacting bonds, and may have soft unstable motions besides. Where none was reached, the top is a structure that springs held, without the springs' energy, which can lie above or below the true saddle. Where the way in has a top too, the values are for the one whose free energy at 500 K is estimated to be higher, and each rate takes whichever is higher by its own method and temperature. A second learned potential also annealed some of the best structures, and its structure is used where DFT found that clearly lower. A lower pose or path, or another reaction altogether, may exist.", "warnings": "The optimiser's points go through the program's interface for dynamics, which can warn of a trajectory's energy whenever the search jumps to an unrelated structure. A real change of electronic state at a given structure shows against its single point, and is then listed as a doubt.", "states": "All of these are r²SCAN+rVV10's, unless a key names another method. An atom's number is its place in the cell, and a bonded neighbour is any atom within about 1.3 times the sum of the covalent radii, which at a saddle can be a mere contact. Energies count from the surface before the step, with any arriving gas far away. Atoms' moments are Hirshfeld's. The dipole is the whole cell's, and is positive where its positive end is on top. The room above a site is the mean distance to the inhibitors' nearest heavy atom from points 1.5, 3 and 4.5 Å above it, each counted up to 6 Å. Positions are those of the precursor and the atoms that hold it, with the vacuum along +z.", "rates": "Rates are by transition-state theory, from each named method's energies on r²SCAN+rVV10's structures, with a value for each temperature. The spread is the range of the methods' logarithms. rev-vdW-DF2 and optB88-vdW are close kin, so their agreement shows little. Gases are ideal, with their translation, rigid rotation, symmetry number and spin. Estimated vibrations come from a rule of ours, which turns a gas's rigid motions into soft vibrations and is fitted to calculated ones, so their prefactors are only typical ones. On 919 calculated states, most of them outside that fit, it misses the free energy's thermal part by 12% on average (about 13-fold in a rate at 280 °C), and by far more with bulky ligands, so it's shifted to match a like calculated state where there is one. For a bulky precursor that is bonded or reacting on an insulator's layer, that shift instead comes from fits of ours to how tightly its structure is held, made on about 4,000 calculated states. With each face left out in turn, they miss those states' thermal part by 5% on average (about threefold in a rate at 250 °C). They're less sure in the most crowded states, and at a top that is no saddle. On a conductor's layer the same fits are used, and are less sure, since they were made on insulators. They're corrected there by half of their mean miss on the clean face, for that precursor or else for others. Every site is taken to cover 0.2 nm², to match the calculated one, to ignore its neighbours and to trap each molecule that strikes it while it's empty. Desorption follows from that by detailed balance. “At once” marks a constant over kT/h, about 10¹³ s⁻¹, where this theory fails and no spread is given. A reaction's rate is how fast an unreacted site is converted for good, if that were its only reaction. A product can fall back until its by-product leaves, or until a further step uses it up, which is assumed to take a second. Only the time that a site spends unreacted is counted, so a rate can exceed that step's. The rate includes the wait for a molecule, so it can't exceed the collisions, and methods that all reach that limit may still differ on the barrier. Tunnelling, other conformers and a weakly bound molecule's free gliding are left out, so the spread isn't the whole error. These are single steps on an ideal face, and not rates of growth."}, "known_errors": ["This method's transition states missed our check against measurements: r²SCAN+rVV10 put 18 of 19, mostly of small molecules on silicon and metals, lower against the gas than experiments do, and was off by 0.38 eV on average (76% of their mean size, or 3.7 decades in a rate at 250 °C), and rev-vdW-DF2 by 0.30 eV (59%). A second check judged r²SCAN+rVV10's mean errors by pass marks that we fixed beforehand. Its measurements are mostly of small molecules, and its desorptions mostly of weakly bound ones, near 200 K. The 55 free-energy barriers to desorption from metals were 22% off, mostly too high, which passes, but is no better than guessing one value for all (rev-vdW-DF2 was 30% off, mostly too low, and misses). Without Au and Ag r²SCAN+rVV10's error is 32%, which would miss. The 31 on bare oxides and graphite were 18% off, which passes (rev-vdW-DF2 was 29% off, and misses). The 20 prefactors of desorption were 1.5 decades off, mostly too high, which only just passes, but is no better than guessing one value for all. The 16 free-energy barriers to a first reaction on metals were 26% off, mostly too low, which misses (rev-vdW-DF2 was 26% off, mostly too low, and misses). The 14 free-energy barriers to a layer's decomposition on metals were 51% off, mostly too high, which misses, and is no better than guessing one value for all (rev-vdW-DF2 was 50% off, and misses). The worst was four times too high, in a perfect layer that left its fragments no free site, and 3 more layers gave no value. The 10 chances that a precursor reacts at a collision were 4.2 decades off, too high in 8, which misses, and is no better than guessing one value for all (rev-vdW-DF2 was 4.0 decades off, too high in 8, and misses). About half of those references are our estimates from the dose that saturates a face, whereas the calculation is for its best site. The 12 chances that H₂ or CH₄ reacts at a collision with a metal were 1.6 decades off, too high in 12, which passes (rev-vdW-DF2 was 1.0 decades off, too high in 10, and passes). The 43 full layers' densities were 27% off, which misses. On metals the outcome was right for 42 of 43 molecules that react on heating, and 18 of 27 that leave whole, which misses. Another 5 of its slowest cases hadn't ended. No rate was checked for a precursor of Mo, Ru or Hf, on a native oxide, or for any precursor on a layer.", "The layer is one packing in a small periodic cell, on an ideal slab, and a missing molecule repeats in every cell. A real layer has a range of gaps, and boundaries and dirt, and can spread aside to make room. A co-reactant can also change it, as by hydrolysing a silane's remaining ligands. So these numbers don't say whether a real film grows. No barrier in a layer has been checked against a measurement.", "Forty cases on layers were searched again, from another seed and with twice the effort. In r²SCAN+rVV10, 76 bound states moved by 0.06 eV on average (5% of the binding), and three were lower by 0.2 to 0.9 eV. 126 reactions' tops moved by 0.15 eV (13% of their mean distance from the gas's level): 12 were lower by 0.2 to 1.3 eV, and 14 higher by 0.2 to 1.0. So the fastest rate at 250 °C moved over a hundredfold on 17 of 75 faces. Both searches share their potentials and their rules for sites, and can miss the same path.", "Outside the rates, energies are electronic ones, extrapolated to no smearing, with no zero-point, thermal or entropy terms and no spin–orbit coupling. They hold for this slab and coverage, and the slab's size wasn't varied for this case.", "These are calculated steps on ideal slabs, and no forecast of whether or where a film grows, even where the methods agree. A rule that we built on such steps called 22 of 50 published cases of selective deposition rightly (44%), where always saying “no selectivity” gets 25."], "on_the_full_layer": {"the_layer_alone": {"room_above_the_roomiest_site_Å": 2.5, "work_function_eV": 3.07, "dipole_e_Å": 1.56}, "binding": {"doubts": ["Some of these results are doubtful; see the notes after them."], "value": {"quantity": "adsorption energy of the whole precursor, which is negative where it binds", "eV": {"r²SCAN+rVV10": -0.75, "optB88-vdW": -0.5, "rev-vdW-DF2": -0.32}, "agreement": "The slab's 3 methods with dispersion agree on the sign, and span 0.43 eV, or 57% of r²SCAN+rVV10's value."}, "held_by": "bonding of its C to the face's Cu and bonding of its Co to the face's Cu", "shortest_distances_Å": {"its Co to the face's Cu": 2.54, "its C to the face's Cu": 1.94}, "height_of_its_Co_above_the_undisturbed_layer's_highest_heavy_atom_Å": -1.4, "bader_charge_of_the_bound_molecule_e": -0.53, "notes_on_the_results": {"doubts": ["The search moved inhibitors by up to 4.3 Å across the face, and the energies include that. No barrier to those moves was calculated, so the layer may block more than this shows."]}}, "reactions": [{"sort": "scission of its Co–CO bond", "equation": "CoCp(CO)₂ → Co(C₅H₅)(CO)* + CO*"}, {"sort": "scission of its Co–C₅H₅ bond", "equation": "CoCp(CO)₂ → Co(CO)₂* + C₅H₅*", "outcome": "Its products didn't keep their bonds as DFT relaxed them."}, {"sort": "an attack at a lone pair of the inhibitor's O", "equation": "[C₅H₇O₂]* + CoCp(CO)₂ → [C₅H₇O₂]Co(C₅H₅)(CO)* + CO", "outcome": "Its products lie above any top that was found, so it rises to them.", "values": [{"quantity": "reaction energy with all the products on the surface, from the layer and the gas apart", "eV": {"r²SCAN+rVV10": 1.2, "optB88-vdW": 0.93, "rev-vdW-DF2": 1.24}, "agreement": "The slab's 3 methods with dispersion agree on the sign, and span 0.31 eV, or 26% of r²SCAN+rVV10's value."}, {"quantity": "reaction energy with its last product in the gas, from the layer and the gas apart", "eV": {"r²SCAN+rVV10": 1.67, "optB88-vdW": 1.62, "rev-vdW-DF2": 1.83}, "agreement": "The slab's 3 methods with dispersion agree on the sign, and span 0.21 eV, or 13% of r²SCAN+rVV10's value."}], "states": [{"state": "the products on the surface", "energy_eV": 1.2, "lengths_Å": {"Co165–O125": 1.85, "Co165–C176": 3.18}, "height_of_its_Co_above_the_undisturbed_layer's_highest_heavy_atom_Å": 0.8, "bonded_neighbours_Å": {"O125": "C124 1.26, Co165 1.85", "Co165": "C178 1.70, C169 2.04, C170 2.05, C168 2.09, C167 2.10, C166 2.12, O125 1.85", "C176": "O177 1.13"}, "bader_charges_e": {"O125": -1.2, "Co165": 0.84, "C176": 1.17}, "moments_muB": {"cell": 0.3, "O125": 0.01, "Co165": 0.28, "C176": 0.0}, "work_function_eV": 3.57, "dipole_e_Å": 1.15}, {"state": "the surface without what leaves", "energy_eV": 1.67, "lengths_Å": {"Co165–O125": 1.92}, "height_of_its_Co_above_the_undisturbed_layer's_highest_heavy_atom_Å": 0.4, "bonded_neighbours_Å": {"O125": "C124 1.32, Co165 1.92, Cu98 2.16", "Co165": "C178 1.71, C170 2.04, C168 2.07, C166 2.09, C169 2.10, C167 2.10, C124 2.21, O125 1.92"}, "bader_charges_e": {"O125": -1.18, "Co165": 0.8}, "work_function_eV": 3.15, "dipole_e_Å": 1.5}]}], "not_searched": ["The clean face's reaction CoCp(CO)₂ → C₇H₄CoO₂* + H*, by C–H scission wasn't searched here."], "rates": {"celsius": [150, 250, 350], "gas_pressure_Pa": 10, "log10_collisions_with_a_site_per_second": [4.3, 4.2, 4.2], "the_whole_molecule": {"vibrations": "estimated", "entropy_of_adsorption_J_per_mol_K_at_250_C_and_1_bar": -211, "desorption": {"log10_prefactor_per_second_at_250_C": 19.0, "arrhenius_activation_energy_eV_at_250_C": {"r²SCAN+rVV10": 0.68}, "log10_rate_constant_per_second": {"r²SCAN+rVV10": [10.9, 12.5, "at once"], "rev-vdW-DF2": ["at once", "at once", "at once"], "optB88-vdW": ["at once", "at once", "at once"]}}, "log10_share_of_sites_taken_if_it_did_not_react": {"r²SCAN+rVV10": [-6.7, -8.3, -9.4], "rev-vdW-DF2": [-11.8, -12.5, -12.9], "optB88-vdW": [-9.7, -10.7, -11.4], "spread": [5.1, 4.2, 3.5]}}, "reactions": [{"equation": "CoCp(CO)₂ → Co(C₅H₅)(CO)* + CO*"}, {"equation": "[C₅H₇O₂]* + CoCp(CO)₂ → [C₅H₇O₂]Co(C₅H₅)(CO)* + CO, where the inhibitor's group is in square brackets", "note": "Its energy rises all the way to its products, with no transition state.", "vibrations": "estimated", "log10_rate_per_site_per_second_if_it_were_the_only_reaction": {"r²SCAN+rVV10": [-18.0, -14.3, -11.8], "rev-vdW-DF2": [-20.0, -15.9, -13.2], "optB88-vdW": [-17.4, -13.8, -11.4], "spread": [2.6, 2.1, 1.8]}}]}}, "on_the_layer_with_one_molecule_missing": {"the_layer_alone": {"room_above_the_roomiest_site_Å": 4.1, "work_function_eV": 3.22, "dipole_e_Å": 1.43}, "binding": {"doubts": ["Some of these results are doubtful; see the notes after them."], "value": {"quantity": "adsorption energy of the whole precursor, which is negative where it binds", "eV": {"r²SCAN+rVV10": -1.25, "optB88-vdW": -1.02, "rev-vdW-DF2": -0.87}, "agreement": "The slab's 3 methods with dispersion agree on the sign, and span 0.38 eV, or 30% of r²SCAN+rVV10's value."}, "held_by": "bonding of its C to the face's Cu and bonding of its Co to the face's Cu", "shortest_distances_Å": {"its Co to the face's Cu": 2.55, "its C to the face's Cu": 2.0}, "height_of_its_Co_above_the_undisturbed_layer's_highest_heavy_atom_Å": -1.3, "bader_charge_of_the_bound_molecule_e": -0.44, "notes_on_the_results": {"doubts": ["The search moved inhibitors by up to 1.9 Å across the face, and the energies include that. No barrier to those moves was calculated, so the layer may block more than this shows."]}}, "reactions": [{"sort": "scission of its Co–CO bond", "equation": "CoCp(CO)₂ → Co(C₅H₅)(CO)* + CO*"}], "not_searched": ["No further reaction was searched, since in the learned potential the precursor reacts freely with the face itself."], "rates": {"celsius": [150, 250, 350], "gas_pressure_Pa": 10, "log10_collisions_with_a_site_per_second": [4.3, 4.2, 4.2], "the_whole_molecule": {"vibrations": "estimated", "entropy_of_adsorption_J_per_mol_K_at_250_C_and_1_bar": -195, "desorption": {"log10_prefactor_per_second_at_250_C": 18.2, "arrhenius_activation_energy_eV_at_250_C": {"r²SCAN+rVV10": 1.18, "rev-vdW-DF2": 0.8, "optB88-vdW": 0.95}, "log10_rate_constant_per_second": {"r²SCAN+rVV10": [4.2, 6.9, 8.7], "rev-vdW-DF2": [8.6, 10.5, 11.7], "optB88-vdW": [6.8, 9.0, 10.5], "spread": [4.4, 3.6, 3.0]}}, "log10_share_of_sites_taken_if_it_did_not_react": {"r²SCAN+rVV10": [-0.3, -2.7, -4.5], "rev-vdW-DF2": [-4.3, -6.2, -7.5], "optB88-vdW": [-2.6, -4.8, -6.3], "spread": [4.0, 3.5, 3.0]}}, "reactions": [{"equation": "CoCp(CO)₂ → Co(C₅H₅)(CO)* + CO*"}]}}, "run_times": ["annealing of the layer with the learned potential PET-MAD and D3(BJ), 2 runs (150 to 164 atoms): 570 to 746 s each on 16 vCPUs (AMD EPYC).", "search for the precursor's poses on the layer with the learned potential PET-MAD and D3(BJ), 2 runs (165 to 179 atoms): 1,263 to 1,359 s each on 16 vCPUs (AMD EPYC).", "search for the precursor's reaction in the layer with the learned potential PET-MAD and D3(BJ), 4 runs (165 to 179 atoms): 3,243 to 6,705 s each on 16 vCPUs (AMD EPYC, Intel Xeon).", "r²SCAN+rVV10 relaxation of a molecule in the DFT code, with the learned potential PET-MAD choosing the steps, 2 runs (2 to 15 atoms): 14 to 67 s each on 8 vCPUs (AMD EPYC).", "r²SCAN+rVV10 single point of a molecule in the DFT code, with a search for lower electronic states, 2 runs (2 to 15 atoms): 18 to 51 s each on 8 vCPUs (AMD EPYC).", "r²SCAN+rVV10 relaxation, with the learned potential PET-MAD choosing the steps, 19 runs (150 to 179 atoms): 105 to 4,353 s each on 16 vCPUs (AMD EPYC, Intel Xeon).", "anneals by molecular dynamics, and relaxations with a learned potential, and not DFT, 7 runs (165 to 179 atoms): 56 to 205 s each on one shared H100.", "r²SCAN+rVV10 single point, with a search for lower electronic states, 11 runs (150 to 179 atoms): 1,231 to 5,447 s each on 16 vCPUs (AMD EPYC, Intel Xeon).", "r²SCAN+rVV10 held relaxation, with the learned potential PET-MAD choosing the steps (179 atoms): 674 s on 16 vCPUs (Intel Xeon).", "r²SCAN+rVV10 search for a saddle in the DFT code, with the learned potential PET-MAD choosing the steps, 5 runs (165 to 179 atoms): 752 to 2,764 s each on 16 vCPUs (AMD EPYC, Intel Xeon).", "a run of the DFT code that needed more memory, 6 runs (177 to 179 atoms): 963 to 5,314 s each on 16 vCPUs (AMD EPYC, Intel Xeon).", "r²SCAN+rVV10 single point, with a search for lower electronic states, 3 runs (179 atoms): 1,375 to 3,370 s each on 32 vCPUs (AMD EPYC, Intel Xeon).", "r²SCAN+rVV10 search for a saddle in the DFT code, with the learned potential PET-MAD choosing the steps (179 atoms): 7,518 s on 32 vCPUs (Intel Xeon).", "rev-vdW-DF2 single point, with a search for lower electronic states, 6 runs (150 to 179 atoms): 577 to 2,276 s each on 16 vCPUs (AMD EPYC, Intel Xeon).", "optB88-vdW single point, with a search for lower electronic states, 6 runs (150 to 179 atoms): 563 to 1,700 s each on 16 vCPUs (AMD EPYC, Intel Xeon).", "rev-vdW-DF2 single point of a molecule in the DFT code, with a search for lower electronic states, 2 runs (2 to 15 atoms): 12 to 25 s each on 8 vCPUs (AMD EPYC).", "optB88-vdW single point of a molecule in the DFT code, with a search for lower electronic states, 2 runs (2 to 15 atoms): 10 to 26 s each on 8 vCPUs (AMD EPYC).", "rev-vdW-DF2 single point, with a search for lower electronic states, 7 runs (165 to 179 atoms): 290 to 1,906 s each on 32 vCPUs (AMD EPYC, Intel Xeon).", "optB88-vdW single point, with a search for lower electronic states, 7 runs (165 to 179 atoms): 298 to 1,235 s each on 32 vCPUs (AMD EPYC, Intel Xeon)."]}